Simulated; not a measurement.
{"formula": "Pr2Ni5B4", "space_group": "C2/m", "property": "orbital make-up of the electronic states", "method": {"name": "r²SCAN, with Löwdin's projections of the states", "program": "our DFT code", "known_error": "In our tests on 61 crystals, our DFT code and VASP agreed within 0.05 eV on a centre and 1 point on a share nine times in ten, but another choice of orbitals often changes a share by 10 to 60% of itself, and typically moves a centre by 0.1 eV, or by 0.3 for an early metal's d and 0.7 for a metal's p."}, "notes": ["Our DFT code projects the states on free atoms' orbitals, made orthogonal by Löwdin's method, and our own script averages over energy, so counts and shares are approximate.", "A shell's centre is the mean energy of the middle 80% of its filled states, over all its element's atoms, and its marks are the means around their 10% and 90% points. Its count includes its share of the bonds, so a formally empty shell has one too.", "Energies are from the Fermi level, and states are counted down to −12 eV, or −17 for Pr 5d and B 2p. A shell may have gaps between its marks, so its centre is a mean and needn't be a level. Weight in a distant band can pull a mark far out, and the centre too.", "Densities of states are of both spins, and are converged to about 5%, except beside narrow peaks and in dips. Those at the Fermi level are averaged over about 0.1 eV, so beside a steep edge they take in its tail.", "The rest of the states lies in shells that aren't named, such as most elements' outer s, or in no orbital, as between the atoms. Most metals' empty p shells aren't projected on, so their neighbours' counts and shares take in part of that weight.", "The d shell of Pr is wide enough to take in part of the neighbours' states, so its weight in the filled states and at the Fermi level can be too high.", "The remaining notes are on the crystal's structure and ground state.", "Pr is calculated as trivalent, with its 4f electrons held in the core, so their moment and levels are left out. Its PAW file is pslibrary's, regenerated with an added f projector that was set by agreement with VASP."], "values": {"filled_shells": {"Pr 5d": {"electrons_per_atom": 2.3, "centre_eV": -2.85, "lower_mark_eV": -6.7, "upper_mark_eV": -0.7}, "Ni 3d": {"electrons_per_atom": 8.8, "centre_eV": -2.23, "lower_mark_eV": -4.0, "upper_mark_eV": -1.0}, "B 2p": {"electrons_per_atom": 2.7, "centre_eV": -4.35, "lower_mark_eV": -8.3, "upper_mark_eV": -1.1}}, "states_at_the_fermi_level_per_eV_per_atom": 0.47, "mean_states_per_eV_per_atom_in_ranges_from_the_fermi_level": {"−1.5 to 0 eV": 0.85, "−0.3 to 0 eV": 0.42, "0 to 0.3 eV": 0.48, "0 to 1.5 eV": 0.45}, "shares_at_the_fermi_level_percent": {"Ni 3d": 51, "Pr 5d": 19, "B 2p": 19, "the rest": 11}, "states_at_the_fermi_level_per_eV_per_atom_of_its_element": {"Pr 5d": 0.49, "Ni 3d": 0.52, "B 2p": 0.24}}, "structure": {"cell": {"a": 9.751, "b": 5.1, "c": 6.774, "beta": 125.49}, "sites": [["Pr", "4i", 0.2743, 0, 0.8518], ["Ni", "2a", 0, 0, 0], ["Ni", "8j", 0.0763, 0.253, 0.3734], ["B", "4i", 0.2207, 0, 0.3403], ["B", "4i", 0.4017, 0, 0.3619]], "relaxed_in": "r²SCAN", "starting_structure": "a calculated one from the Materials Project"}, "ground_state": {"method": "r²SCAN", "program": "our DFT code", "energy_above_hull_meV_per_atom": 0, "magnetic_order_without_4f_moments": "none"}, "notes_on_the_results": {"notes": ["Within 1.5 eV of the Fermi level the density of states, per eV and atom and averaged over about 0.1 eV, is highest (1.94) at the lower end of that range. Within 1.5 eV of the Fermi level it is lowest (0.26) at +0.50 eV."]}, "run_times": {"this_property": ["Our DFT code, r²SCAN single point with density of states (11 atoms, 8×8×8 k-mesh, 15×15×15 k-mesh for the density of states): 61 s on 16 vCPUs (AMD EPYC)."]}}